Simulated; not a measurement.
{"material": "amorphous SiO₂/largely crystalline HfO₂ with an oxide layer of 75% Ce and 25% Sc", "family": "dipole layers between amorphous silica and largely crystalline hafnia", "design": {"dopant": "Ce", "codopant": "Sc", "share": 25}, "added_cations_1e14_per_cm2": {"Ce": 5.44, "Sc": 1.81}, "method": "Learned potentials made this structure. NEP89 quenched the two films, and PET-MAD relaxed them, and then, with every mass set to 25 u, melted the middle of the stack at 5000 K, held it at 3200 K for 4.5 ps, cooled it to 1400 K in 9 ps and then to 100 K, and relaxed it. r²SCAN at 500 eV (PAW, Γ point, dipole correction) then relaxed it for up to 12 steps, towards 0.12 eV/Å. Atoms tagged 0 stayed where the potentials put them, and those tagged 2 moved as one body. The undoped stacks' and crystalline oxides' values were calculated beforehand in the DFT code, with the same PAW files. A threshold shift is the vacuum step of a blank, which is the same stack with a layer of HfO₂, less this stack's.", "check_against_measurements": "This method missed its check: for six elements, differences between mean shifts were 0.32 V off, where 0.25 was allowed and predicting no change gives 0.44. That supports a large change's direction, and not its size. The other quantities are unchecked. No measured shift was compared for Ce. Measured with Sc alone, in other stacks: −0.05 V for a whole film of its oxide, with fixed charge taken out (Adachi et al., ECS Transactions 11(4), 157, 2007).", "limits": "There is no silicon channel, gate metal or fixed charge, and the layer was put at the interface by hand. The potentials have no explicit long-range electrostatics. PET-MAD's energies favour large dipoles more than r²SCAN's do, so it probably exaggerates differences between layers. The slab's free faces can set its gap. The melt's height is fixed by an assumed volume for each oxide, which the added thickness mostly repeats.", "note": "This is one small glass. Its step scatters from glass to glass by 0.6 to 1.2 V, depending on the layer, so only the mean of many is a prediction. A state's shares are as the DFT code divides it among the atoms, and another division would give other shares.", "zero_of_the_shifts": "The blank only adds HfO₂ to HfO₂, which should shift nothing, yet its vacuum step lies 0.26 ± 0.05 V from that of the stack with no layer, for an unknown cause. So the zero of these shifts is unsure by about that much, and those from the blank were mostly more negative than the measured ones.", "threshold_shift_of_all_cells_V": {"mean": -0.376, "standard_error": 0.057, "cells": 125, "mean_from_the_stack_with_no_layer": -0.111}, "r2SCAN": {"vacuum_step_hafnia_less_silica_eV": -1.331, "slab_gap_eV": 1.562, "highest_filled_state_shares": {"O": 0.88, "Si": 0.0, "Hf": 0.03, "Ce": 0.09, "Sc": 0.0}, "lowest_empty_state_shares": {"O": 0.05, "Si": 0.0, "Hf": 0.0, "Ce": 0.95, "Sc": 0.0}, "threshold_shift_V": -0.596, "largest_force_left_eV_per_angstrom": 0.151, "dopants": {"Ce": {"effective_coordination_number": 5.39, "oxygen_bond_angstrom": 2.268, "share_of_its_oxygens_on_Si": 0.24, "share_of_its_oxygens_on_Hf": 0.72}, "Sc": {"effective_coordination_number": 4.62, "oxygen_bond_angstrom": 2.057, "share_of_its_oxygens_on_Si": 0.5, "share_of_its_oxygens_on_Hf": 0.6}}, "Si_O_Si_bridges": 42, "oxygens_on_one_Si": 12, "O_O_bonds": 0}, "structure_from_the_learned_potentials": {"cell_angstrom": [10.5, 10.5, 29.0], "elements": "O O O O Si O O Si Si Si O O Si O O O O Si Si O O O O O Si Si O Si O O O O O Si Si Si O Si Si Si Si O O O O O O Si O O O O O O O O O O Si Si Si O O Si O O Si O O O Si O O O O O Hf O O Hf O O O O Hf O O O O O O O Hf O Hf O Hf O O Hf O O Hf Hf Hf Hf O Hf Hf O O Hf O O Hf O O O O O O Hf Hf O Hf O O O O O Hf Hf Hf O O Hf O Hf O O Hf O O O O O O Ce Ce O Ce O O Ce Sc O Ce Sc O O O O O Ce O O O", "tags": "10110100000110001001000101100101011111111000110110010101111011101001000121111222212212211111221112221112111221121212212121112112121222221221122211111111111111111111111", "positions_angstrom": [[6.187, 8.223, 14.058], [8.428, 9.501, 7.332], [1.219, 2.365, 9.526], [3.747, 7.695, 14.971], [6.46, 1.243, 5.856], [9.0, 8.563, 11.827], [7.334, 5.438, 5.573], [0.918, 10.482, 6.37], [5.293, 10.36, 8.101], [8.407, 6.592, 6.031], [3.147, 2.494, 5.939], [7.297, 2.577, 13.747], [8.532, 7.824, 10.483], [2.041, 4.934, 5.909], [6.105, 4.55, 7.823], [6.341, 0.931, 7.448], [5.306, 0.076, 9.691], [0.314, 2.493, 8.183], [7.405, 8.448, 8.028], [0.277, 10.397, 9.868], [0.814, 1.424, 7.093], [8.409, 8.034, 5.201], [5.873, 8.886, 7.639], [4.615, 4.994, 10.291], [0.693, 5.272, 6.777], [5.046, 7.055, 14.15], [5.57, 1.473, 11.919], [3.574, 0.929, 5.984], [9.287, 2.164, 8.576], [5.219, 2.671, 9.49], [3.861, 0.274, 7.46], [1.56, 8.862, 12.072], [2.281, 0.068, 5.472], [1.388, 9.393, 9.183], [1.892, 4.973, 13.705], [9.088, 5.112, 11.101], [5.131, 3.841, 12.735], [0.499, 6.728, 9.38], [8.698, 2.357, 10.068], [5.764, 2.418, 13.243], [2.559, 10.039, 11.589], [7.872, 6.982, 7.523], [10.147, 10.115, 5.422], [5.003, 0.852, 5.186], [8.05, 6.336, 10.882], [1.589, 7.864, 9.702], [0.218, 3.897, 7.442], [5.845, 1.452, 10.344], [0.874, 3.725, 13.959], [9.927, 5.966, 6.006], [1.153, 6.205, 8.005], [4.755, 6.447, 12.646], [7.592, 0.254, 5.196], [5.674, 5.875, 15.099], [3.555, 4.084, 7.95], [8.386, 3.916, 10.261], [2.755, 4.864, 12.335], [2.473, 8.964, 17.692], [0.675, 1.288, 10.651], [6.264, 4.364, 6.191], [4.351, 5.028, 11.94], [7.444, 1.41, 10.213], [9.678, 7.666, 9.329], [4.898, 4.13, 8.863], [9.791, 1.919, 11.214], [6.743, 2.852, 5.741], [3.355, 4.049, 6.324], [0.066, 5.554, 10.428], [0.94, 9.397, 7.574], [4.732, 4.597, 5.636], [8.635, 9.6, 5.723], [7.381, 8.578, 9.646], [4.583, 9.618, 21.999], [8.5, 0.75, 20.2], [10.074, 2.21, 15.564], [4.991, 1.564, 14.429], [0.173, 8.248, 13.275], [7.352, 0.872, 23.758], [2.054, 9.616, 21.792], [0.812, 2.618, 23.381], [7.351, 7.874, 23.77], [8.544, 4.491, 20.177], [7.351, 4.367, 23.764], [4.908, 4.372, 23.807], [1.496, 3.115, 15.865], [4.908, 7.866, 23.81], [4.587, 2.62, 21.994], [0.99, 4.156, 19.621], [6.665, 1.166, 18.583], [8.48, 7.847, 20.182], [4.901, 9.831, 19.078], [3.454, 4.424, 20.146], [6.056, 2.619, 23.387], [9.83, 9.618, 22.001], [10.451, 0.242, 15.332], [8.867, 7.737, 14.3], [2.481, 2.732, 19.488], [4.91, 0.871, 23.81], [7.303, 6.127, 21.809], [6.055, 9.618, 23.39], [5.909, 7.747, 19.872], [3.009, 7.89, 20.097], [7.356, 2.747, 19.619], [0.806, 6.119, 23.383], [9.83, 0.845, 18.669], [9.536, 8.149, 18.427], [0.206, 9.497, 19.463], [3.468, 7.868, 22.278], [6.051, 6.119, 23.39], [1.189, 1.306, 18.775], [2.758, 4.74, 15.136], [8.716, 7.87, 22.292], [6.032, 3.168, 16.571], [7.301, 9.62, 21.805], [7.042, 6.121, 19.583], [4.585, 6.12, 21.99], [10.164, 4.372, 23.812], [9.041, 2.745, 18.377], [2.105, 7.872, 23.756], [1.221, 8.983, 14.939], [9.832, 6.122, 21.997], [9.928, 4.698, 18.495], [2.198, 9.768, 19.544], [3.233, 0.94, 20.179], [3.471, 4.37, 22.275], [1.132, 6.42, 13.896], [9.86, 10.115, 17.143], [2.058, 2.621, 21.792], [10.136, 7.426, 16.595], [2.105, 4.366, 23.75], [2.203, 6.01, 19.684], [3.473, 0.869, 22.276], [8.719, 4.371, 22.29], [10.165, 0.87, 23.81], [9.834, 2.622, 21.998], [0.81, 9.616, 23.382], [7.926, 0.033, 15.197], [8.722, 0.87, 22.287], [2.105, 0.866, 23.746], [4.938, 9.995, 16.286], [6.823, 9.629, 19.697], [2.055, 6.125, 21.797], [10.162, 7.867, 23.814], [7.307, 2.624, 21.803], [0.442, 6.6, 18.961], [5.982, 6.401, 17.667], [8.496, 6.175, 18.13], [4.595, 8.182, 17.952], [4.745, 4.602, 17.004], [8.494, 4.851, 15.46], [7.775, 6.615, 15.821], [9.863, 10.125, 13.564], [3.78, 10.005, 12.628], [3.514, 10.131, 14.746], [9.084, 3.502, 14.117], [2.944, 3.109, 17.527], [6.493, 1.072, 16.236], [7.87, 9.278, 13.585], [6.135, 4.258, 19.224], [2.746, 9.972, 9.943], [9.262, 4.746, 12.622], [7.667, 9.009, 18.024], [1.77, 0.992, 11.791], [1.609, 7.039, 16.197], [3.145, 6.199, 17.842], [1.877, 1.084, 15.419], [0.54, 4.574, 16.857]]}, "structure_after_r2SCAN": {"cell_angstrom": [10.5, 10.5, 29.0], "elements": "O O O O Si O O Si Si Si O O Si O O O O Si Si O O O O O Si Si O Si O O O O O Si Si Si O Si Si Si Si O O O O O O Si O O O O O O O O O O Si Si Si O O Si O O Si O O O Si O O O O O Hf O O Hf O O O O Hf O O O O O O O Hf O Hf O Hf O O Hf O O Hf Hf Hf Hf O Hf Hf O O Hf O O Hf O O O O O O Hf Hf O Hf O O O O O Hf Hf Hf O O Hf O Hf O O Hf O O O O O O Ce Ce O Ce O O Ce Sc O Ce Sc O O O O O Ce O O O", "tags": "10110100000110001001000101100101011111111000110110010101111011101001000121111222212212211111221112221112111221121212212121112112121222221221122211111111111111111111111", "positions_angstrom": [[6.394, 8.365, 13.762], [8.428, 9.501, 7.332], [1.256, 2.389, 9.495], [3.966, 7.909, 14.772], [6.46, 1.243, 5.856], [9.196, 8.549, 11.631], [7.334, 5.438, 5.573], [0.918, 10.482, 6.37], [5.293, 10.36, 8.101], [8.407, 6.592, 6.031], [3.147, 2.494, 5.939], [7.353, 2.849, 13.832], [8.565, 7.787, 10.38], [2.041, 4.934, 5.909], [6.105, 4.55, 7.823], [6.341, 0.931, 7.448], [5.339, 0.121, 9.7], [0.314, 2.493, 8.183], [7.405, 8.448, 8.028], [0.36, 10.401, 9.888], [0.814, 1.424, 7.093], [8.409, 8.034, 5.201], [5.873, 8.886, 7.639], [4.648, 5.09, 10.189], [0.693, 5.272, 6.777], [5.208, 7.249, 13.891], [5.786, 1.631, 11.924], [3.574, 0.929, 5.984], [9.287, 2.164, 8.576], [5.263, 2.7, 9.518], [3.861, 0.274, 7.46], [1.896, 8.93, 12.026], [2.281, 0.068, 5.472], [1.414, 9.382, 9.158], [1.988, 5.081, 13.577], [9.075, 5.145, 11.138], [5.239, 4.041, 12.615], [0.487, 6.709, 9.366], [8.762, 2.34, 10.095], [5.869, 2.659, 13.186], [2.807, 10.11, 11.42], [7.872, 6.982, 7.523], [10.147, 10.115, 5.422], [5.003, 0.852, 5.186], [8.024, 6.342, 10.833], [1.528, 7.869, 9.748], [0.218, 3.897, 7.442], [5.935, 1.486, 10.333], [0.934, 3.879, 13.904], [9.927, 5.966, 6.006], [1.153, 6.205, 8.005], [4.78, 6.628, 12.44], [7.592, 0.254, 5.196], [5.886, 6.044, 14.787], [3.555, 4.084, 7.95], [8.41, 3.88, 10.376], [2.808, 4.95, 12.179], [2.68, 9.267, 17.194], [0.773, 1.305, 10.631], [6.264, 4.364, 6.191], [4.395, 5.169, 11.811], [7.529, 1.351, 10.189], [9.651, 7.594, 9.191], [4.898, 4.13, 8.863], [9.892, 1.924, 11.211], [6.743, 2.852, 5.741], [3.355, 4.049, 6.324], [0.05, 5.574, 10.459], [0.94, 9.397, 7.574], [4.732, 4.597, 5.636], [8.635, 9.6, 5.723], [7.391, 8.59, 9.642], [4.768, 10.098, 21.564], [8.831, 1.321, 19.724], [10.153, 2.362, 15.556], [5.021, 1.874, 14.36], [0.345, 8.383, 13.031], [7.537, 1.352, 23.324], [2.239, 10.096, 21.358], [0.997, 3.098, 22.946], [7.537, 8.354, 23.336], [8.692, 4.95, 19.746], [7.536, 4.847, 23.33], [5.094, 4.852, 23.373], [1.696, 3.278, 15.82], [5.093, 8.346, 23.375], [4.772, 3.1, 21.559], [1.037, 4.699, 19.224], [6.694, 1.48, 18.411], [8.651, 8.448, 19.767], [4.871, 10.173, 18.682], [3.567, 4.861, 19.726], [6.242, 3.099, 22.953], [10.015, 10.098, 21.567], [10.544, 0.449, 14.952], [9.022, 8.012, 14.084], [2.51, 3.233, 19.136], [5.095, 1.351, 23.375], [7.488, 6.607, 21.375], [6.24, 10.098, 22.956], [6.036, 8.155, 19.472], [3.193, 8.277, 19.696], [7.459, 3.171, 19.194], [0.992, 6.599, 22.949], [9.995, 1.412, 18.071], [9.714, 8.686, 18.045], [0.533, 10.163, 18.936], [3.654, 8.348, 21.844], [6.236, 6.599, 22.956], [1.208, 2.294, 17.86], [2.967, 4.857, 14.905], [8.901, 8.35, 21.857], [6.32, 3.38, 16.524], [7.486, 10.1, 21.371], [7.18, 6.532, 19.226], [4.771, 6.6, 21.556], [10.349, 4.852, 23.377], [9.029, 3.252, 17.894], [2.29, 8.352, 23.322], [1.319, 9.217, 14.689], [10.017, 6.602, 21.563], [9.963, 5.145, 17.971], [2.538, 10.097, 19.107], [3.203, 1.414, 19.702], [3.657, 4.85, 21.841], [1.264, 6.561, 13.728], [9.913, 10.411, 16.771], [2.244, 3.101, 21.358], [10.221, 7.779, 16.243], [2.29, 4.845, 23.315], [2.306, 6.436, 19.286], [3.659, 1.349, 21.841], [8.905, 4.851, 21.856], [10.35, 1.35, 23.376], [10.019, 3.102, 21.563], [0.995, 10.096, 22.948], [8.11, 0.283, 14.786], [8.907, 1.35, 21.853], [2.29, 1.346, 23.312], [5.163, 10.212, 15.903], [6.905, 10.034, 19.304], [2.241, 6.605, 21.362], [10.348, 8.347, 23.38], [7.492, 3.104, 21.369], [0.65, 7.158, 18.46], [6.189, 6.745, 17.261], [8.65, 6.722, 17.833], [4.79, 8.501, 17.474], [4.954, 4.886, 16.68], [8.793, 5.09, 15.689], [7.925, 6.933, 15.55], [10.044, 10.296, 13.166], [4.07, 10.169, 12.409], [3.574, 10.338, 14.5], [9.195, 3.762, 14.245], [3.31, 3.482, 17.231], [6.666, 1.318, 15.959], [8.03, 9.503, 13.244], [6.232, 4.727, 18.929], [2.84, 9.939, 9.784], [9.221, 4.945, 12.697], [7.691, 9.442, 17.592], [1.976, 1.035, 11.67], [1.716, 7.262, 15.98], [3.345, 6.539, 17.484], [1.982, 1.31, 15.084], [0.856, 4.996, 16.546]]}, "run_times": ["melt and quench of 2 cells with the learned potential PET-MAD, 64 runs (167 atoms): 2,553 to 7,236 s each on 4 vCPUs (AMD EPYC, Intel Xeon).", "r²SCAN relaxation, 128 runs (167 atoms): 514 to 8,829 s each on 16 vCPUs (AMD EPYC, Intel Xeon).", "HSE06 single point, 4 runs (167 atoms): 463 to 1,348 s each on 16 vCPUs (AMD EPYC, Intel Xeon)."]}